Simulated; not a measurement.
{"property": "migration barrier, by several methods", "host": "Ga2O3", "host_structure": "β-phase", "defect": "interstitial S", "charge": 0, "unpaired_electrons": 0, "definition": "The highest point of the lowest path that was found on which the guest can travel without end in at least one direction, counted from the defect's lowest form (a form is a relaxed local minimum), at a fixed charge and spin. As for diffusion in equilibrium, the path needn't pass through that form, though a guest that starts there has to get out of it first. The guest may take a host atom's site while that atom stays beside it (within 3.3 Å for the lowest form, unless the path has a lower one, and about 4.5 Å on the way, or 0.3 Å more in the larger cell). It leaves out the energy to form the defect, and any trapping at others. That path is r²SCAN's, for travel along [0 1 0]. A rough first look in r²SCAN tried the charges +2, 0 and −2. This one was taken as the lowest of those over part of the gap. It needn't be the stable one at a given Fermi level.", "in_every_method": "The structures are r²SCAN's, in fixed supercells on the host's r²SCAN lattice, and the other methods' values are at those. A method shares the doubts of those that it builds on. There is no zero-point, thermal or spin–orbit term, and the two functionals have no added dispersion term. The values are for supercells with no spin polarisation, and a state with opposite moments on two parts of the defect can be lower.", "check_against_measurements": "The only measured barriers of interstitials in oxides were of H, Li and He in TiO₂, SnO₂ and In₂O₃. The methods agreed far better with each other than with those. The search can miss a lower form or path, which no later method would mend, and a measured barrier can include trapping or be along a harder direction.", "methods": [{"method": "r²SCAN", "program": "dft", "how": "Plane-wave PAW DFT, on the host's r²SCAN lattice, with the supercell fixed and all atoms free. Forms were relaxed from many starts and joined by climbing-image elastic bands, in r²SCAN at 420 eV, in 90 sites with one mean-value k-point. The search then went on from its low forms and hops in 240 sites with one mean-value k-point. In all it took 148 relaxations and 133 bands in r²SCAN. r²SCAN's barrier is from single points on the deciding structures, at 520 eV with 2×2×2 k-points. Those runs were made earlier, and aren't among the times below.", "known_error": "It missed 5 measured barriers in oxides by 0.42 eV on average (at worst 1.16 too low).", "barrier_eV": 0.44}, {"method": "HSE06", "program": "dft", "how": "r²SCAN's value, plus the change from r²SCAN to HSE06 in self-consistent single points, in 90 sites at 520 eV with one mean-value k-point.", "known_error": "It missed 5 measured barriers in oxides by 0.44 eV on average (at worst 1.17 too low).", "barrier_eV": 0.47}, {"method": "RPA+ on r²SCAN's orbitals", "program": "dft", "how": "r²SCAN's value, plus the change from r²SCAN to exact exchange with random-phase correlation and a local short-range correction, evaluated once on r²SCAN's orbitals. That is for the whole cell of 90 sites at 500 eV, without the cores' correlation, at the one k-point (½, ½, 0).", "known_error": "It missed 5 measured barriers in oxides by 0.47 eV on average (at worst 1.16 too low). Another k-point moved its change by up to 0.24 eV in a test with a small gap, and by 0.03 or less in four others.", "barrier_eV": 0.36, "each_run_with_its_scf": ["21.9 minutes on 32 vCPUs, with 22 GiB", "21.4 minutes on 32 vCPUs, with 22 GiB"]}, {"method": "RPA+ on HSE06's orbitals", "program": "dft", "how": "HSE06's value, plus the change from HSE06 to exact exchange with random-phase correlation and a local short-range correction, evaluated once on HSE06's orbitals. That is for the whole cell of 90 sites at 500 eV, without the cores' correlation, at the one k-point (½, ½, 0).", "known_error": "It missed 5 measured barriers in oxides by 0.47 eV on average (at worst 1.16 too low). Other k-points moved its change by up to 0.05 eV in five hops in Si and Ge.", "barrier_eV": 0.38, "each_run_with_its_scf": ["26.6 minutes on 32 vCPUs, with 32 GiB", "30.9 minutes on 32 vCPUs, with 32 GiB"]}, {"method": "CCSD(T) embedded in RPA+", "program": "dft", "how": "The value in RPA+ on HSE06's orbitals, plus the change when coupled cluster with singles, doubles and perturbative triples replaces it for 72 electrons on and around 1 S, 2 O and 5 Ga, in the same cell and at the same k-point. It keeps about 8 to 11 virtual natural orbitals for each occupied one, with an MP2 correction for more. The rest of the crystal stays in RPA+.", "known_error": "It missed 5 measured barriers in oxides by 0.46 eV on average (at worst 1.13 too low). A larger region or more virtual orbitals moved it by up to 0.03 eV in five simple closed-shell hops.", "barrier_eV": 0.43, "each_run_with_its_scf_and_rpa": ["77.5 minutes on 32 vCPUs, with 42 GiB", "77.3 minutes on 32 vCPUs, with 42 GiB"]}], "warnings_in_those_runs": {"correlation_precision": "With these settings, the correlated method runs partly below double precision."}, "structures": {"about": "r²SCAN's places in the smaller cell, in Å, of the atoms near the change, at the minimum and then at the saddle, where like atoms are paired by nearness. The saddle needn't lie beside the minimum, so the arrows needn't show a single hop, and an atom's periodic image may be nearer to the guest than the place that is shown. A star marks CCSD(T)'s region.", "unit_cell_ang": [[12.255, 0.0, 0.0], [0.0, 3.039, 0.0], [-1.386, 0.0, 5.64]], "supercell_ang": [[0.0, -9.117, 0.0], [7.513, -4.558, -5.64], [10.869, 0.0, 5.64]], "atoms": ["S* 0.00 0.00 0.00 → 1.11 -0.76 -0.50", "O* 1.53 0.00 0.21 → -0.48 0.01 0.22", "O* 2.49 -1.61 -1.21 → 2.71 -1.52 -1.21", "Ga* -0.51 1.67 1.47 → -0.49 1.54 1.36", "Ga* 2.74 1.49 0.65 → 2.75 1.49 0.61", "Ga* 2.74 -1.49 0.65 → 2.82 -1.51 0.84", "Ga* -0.51 -1.67 1.47 → -0.53 -1.60 1.42", "Ga* -0.73 0.00 -2.13 → -0.60 -0.01 -1.83", "O 2.49 1.62 -1.21 → 2.44 1.59 -1.20", "O 3.83 0.00 0.98 → 3.80 0.02 0.99", "O 1.44 1.62 2.07 → 1.42 1.48 1.94", "O 1.44 -1.62 2.07 → 1.44 -1.58 2.13", "O -0.58 0.00 2.74 → -0.60 -0.02 2.73", "O -2.36 1.52 0.92 → -2.40 1.53 0.98", "O -2.36 -1.52 0.92 → -2.41 -1.56 1.00", "Ga 2.69 0.00 -2.26 → 2.76 0.09 -2.41", "O 0.83 0.00 -3.06 → 0.78 0.06 -3.12", "O -0.09 -3.06 0.14 → -0.22 -3.11 0.20", "Ga -3.36 0.00 0.64 → -3.32 -0.01 0.64", "O -1.61 1.58 -2.01 → -1.54 1.54 -1.97", "O -1.61 -1.57 -2.01 → -1.58 -1.54 -1.98", "Ga -0.54 -3.04 -1.64 → -0.53 -3.01 -1.61", "O -0.09 3.06 0.14 → -0.09 3.00 0.13", "Ga 1.28 0.00 3.42 → 1.27 -0.03 3.42"]}, "run_times": ["r²SCAN single point, in the DFT code, 2 runs (91 atoms): 11 s each on 16 vCPUs (AMD EPYC).", "HSE06 single point, in the DFT code, 2 runs (91 atoms): 54 to 60 s each on 16 vCPUs (AMD EPYC).", "RPA+ single point on r²SCAN's orbitals, in the DFT code, 2 runs (91 atoms): 1,287 to 1,315 s each on 32 vCPUs (AMD EPYC).", "RPA+ single point on HSE06's orbitals, in the DFT code, 2 runs (91 atoms): 1,600 to 1,854 s each on 32 vCPUs (AMD EPYC).", "CCSD(T) within RPA+ single point on HSE06's orbitals, in the DFT code, 2 runs (91 atoms): 4,638 to 4,654 s each on 32 vCPUs (AMD EPYC)."]}